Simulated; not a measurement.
{"series": "Core levels after adsorption of IMe on hydroxylated crystalline oxides", "what_changes": "the oxide", "about": "These values are gathered from the members' own records, and the series may have further members that aren't given here. A pair of members is compared in the methods that have both. The methods disagree on it if two put it in opposite orders, each by more than any stated margin, and it's otherwise too close to tell if one is within that margin. Signs are counted likewise. A percentage is null where the mean size is within the margin. Agreement between methods doesn't show that they're right.", "quantities": [{"quantity": "N 1s binding energy from the clean face's vacuum level, in eV", "methods_and_checks": ["Plane-wave PAW DFT in VASP 6.6.1, as the difference of total energies with and without a core hole, corrected on a surface for the hole's periodic images. Each functional takes the same structure, which r²SCAN+rVV10 in our DFT code relaxed, mostly from a learned potential's proposal. Each element's binding energies are tied to one measured line, so the functionals' agreement on their size shows little, and it's their changes between members that test them. The runs have a frozen core, and on our test molecules r²SCAN's 2p shifts of Al, Si, P and S were on average 6 to 7% larger than all-electron PySCF's, by up to 0.6 eV, and some metals' were off by as large a share or more. A small shift whose initial- and final-state parts nearly cancel can be off by a larger one. A member with unlike atoms of an element gives the sort that its note names. Unless the quantity names an element, that atom can be of another element from one member to the next, as the one that binds comes first. Outside metals each face has its own zero, its vacuum level, so a change of binding energy between faces includes that of their potentials, and spectra wouldn't show it as it stands. Members can differ in their site and coverage, and their own records have the known errors."], "members": [{"member": "hydroxylated α-Al₂O₃(0001), with 15.3 bridging OH per nm²", "note": "1s of N in IMe (which has no bond to the surface), bonded to 3 C", "r²SCAN": 405.55, "HSE06": 405.56, "PBEsol": 405.67}, {"member": "hydroxylated anatase TiO₂(001), with 4.7 terminal OH per nm²", "note": "1s of N in IMe, bonded to 3 C", "r²SCAN": 406.41, "HSE06": 406.51, "PBEsol": 406.46}, {"member": "hydroxylated monoclinic ZrO₂(-111), with 4.5 bridging OH per nm²", "note": "1s of N in IMe, bonded to 3 C; its sort is unchecked against measurements", "r²SCAN": 405.81, "HSE06": 405.86, "PBEsol": 405.9}, {"member": "hydroxylated monoclinic HfO₂(-111), with 2.3 terminal OH and 2.3 bridging OH per nm²", "note": "1s of N in IMe, bonded to 3 C; its sort is unchecked against measurements", "r²SCAN": 406.3, "HSE06": 406.36, "PBEsol": 406.37}], "agreement": {"margin": 0.1, "all methods": {"on_each_member's_sign": {"agree": 4, "disagree": 0}, "on_each_pair's_order": {"agree": 5, "disagree": 0, "too_close_to_tell": 1}}, "HSE06 against r²SCAN": {"on_each_member's_sign": {"agree": 4, "disagree": 0}, "on_each_pair's_order": {"agree": 6, "disagree": 0}, "mean_difference": 0.055, "mean_absolute_difference_as_percent_of_the_mean_size": 0.0, "mean_absolute_difference_in_changes_between_members_as_percent_of_their_mean_size": 9.1}, "PBEsol against r²SCAN": {"on_each_member's_sign": {"agree": 4, "disagree": 0}, "on_each_pair's_order": {"agree": 5, "disagree": 0, "too_close_to_tell": 1}, "mean_difference": 0.0825, "mean_absolute_difference_as_percent_of_the_mean_size": 0.0, "mean_absolute_difference_in_changes_between_members_as_percent_of_their_mean_size": 7.5}}}, {"quantity": "shift from free IMe's N bonded to 3 C, in eV", "methods_and_checks": ["Plane-wave PAW DFT in VASP 6.6.1, as the difference of total energies with and without a core hole, corrected on a surface for the hole's periodic images. Each functional takes the same structure, which r²SCAN+rVV10 in our DFT code relaxed, mostly from a learned potential's proposal. Each element's binding energies are tied to one measured line, so the functionals' agreement on their size shows little, and it's their changes between members that test them. The runs have a frozen core, and on our test molecules r²SCAN's 2p shifts of Al, Si, P and S were on average 6 to 7% larger than all-electron PySCF's, by up to 0.6 eV, and some metals' were off by as large a share or more. A small shift whose initial- and final-state parts nearly cancel can be off by a larger one. A member with unlike atoms of an element gives the sort that its note names. Unless the quantity names an element, that atom can be of another element from one member to the next, as the one that binds comes first. Outside metals each face has its own zero, its vacuum level, so a change of binding energy between faces includes that of their potentials, and spectra wouldn't show it as it stands. Members can differ in their site and coverage, and their own records have the known errors."], "members": [{"member": "hydroxylated α-Al₂O₃(0001), with 15.3 bridging OH per nm²", "note": "1s of N in IMe (which has no bond to the surface), bonded to 3 C; counted from free IMe's N bonded to 3 C", "r²SCAN": -0.26, "HSE06": -0.28, "PBEsol": -0.3}, {"member": "hydroxylated anatase TiO₂(001), with 4.7 terminal OH per nm²", "note": "1s of N in IMe, bonded to 3 C; counted from free IMe's N bonded to 3 C", "r²SCAN": 0.61, "HSE06": 0.67, "PBEsol": 0.5}, {"member": "hydroxylated monoclinic ZrO₂(-111), with 4.5 bridging OH per nm²", "note": "1s of N in IMe, bonded to 3 C; counted from free IMe's N bonded to 3 C; its sort is unchecked against measurements", "r²SCAN": 0.0, "HSE06": 0.01, "PBEsol": -0.06}, {"member": "hydroxylated monoclinic HfO₂(-111), with 2.3 terminal OH and 2.3 bridging OH per nm²", "note": "1s of N in IMe, bonded to 3 C; counted from free IMe's N bonded to 3 C; its sort is unchecked against measurements", "r²SCAN": 0.49, "HSE06": 0.52, "PBEsol": 0.41}], "agreement": {"margin": 0.1, "all methods": {"on_each_member's_sign": {"agree": 3, "disagree": 0, "too_close_to_tell": 1}, "on_each_pair's_order": {"agree": 5, "disagree": 0, "too_close_to_tell": 1}}, "HSE06 against r²SCAN": {"on_each_member's_sign": {"agree": 3, "disagree": 0, "too_close_to_tell": 1}, "on_each_pair's_order": {"agree": 6, "disagree": 0}, "mean_difference": 0.02, "mean_absolute_difference_as_percent_of_the_mean_size": 8.8, "mean_absolute_difference_in_changes_between_members_as_percent_of_their_mean_size": 8.4}, "PBEsol against r²SCAN": {"on_each_member's_sign": {"agree": 3, "disagree": 0, "too_close_to_tell": 1}, "on_each_pair's_order": {"agree": 5, "disagree": 0, "too_close_to_tell": 1}, "mean_difference": -0.0725, "mean_absolute_difference_as_percent_of_the_mean_size": 21.3, "mean_absolute_difference_in_changes_between_members_as_percent_of_their_mean_size": 7.4}}}, {"quantity": "C 1s binding energy from the clean face's vacuum level, in eV", "methods_and_checks": ["Plane-wave PAW DFT in VASP 6.6.1, as the difference of total energies with and without a core hole, corrected on a surface for the hole's periodic images. Each functional takes the same structure, which r²SCAN+rVV10 in our DFT code relaxed, mostly from a learned potential's proposal. Each element's binding energies are tied to one measured line, so the functionals' agreement on their size shows little, and it's their changes between members that test them. The runs have a frozen core, and on our test molecules r²SCAN's 2p shifts of Al, Si, P and S were on average 6 to 7% larger than all-electron PySCF's, by up to 0.6 eV, and some metals' were off by as large a share or more. A small shift whose initial- and final-state parts nearly cancel can be off by a larger one. A member with unlike atoms of an element gives the sort that its note names. Unless the quantity names an element, that atom can be of another element from one member to the next, as the one that binds comes first. Outside metals each face has its own zero, its vacuum level, so a change of binding energy between faces includes that of their potentials, and spectra wouldn't show it as it stands. Members can differ in their site and coverage, and their own records have the known errors."], "members": [{"member": "hydroxylated α-Al₂O₃(0001), with 15.3 bridging OH per nm²", "note": "1s of C in IMe (which has no bond to the surface), bonded to 2 N", "r²SCAN": 289.82, "HSE06": 289.98, "PBEsol": 289.94}, {"member": "hydroxylated anatase TiO₂(001), with 4.7 terminal OH per nm²", "note": "1s of C in IMe, bonded to 2 N, and to Ti of the surface", "r²SCAN": 291.03, "HSE06": 291.27, "PBEsol": 291.08}, {"member": "hydroxylated monoclinic ZrO₂(-111), with 4.5 bridging OH per nm²", "note": "1s of C in IMe, bonded to 2 N, and to Zr of the surface; its sort is unchecked against measurements", "r²SCAN": 290.38, "HSE06": 290.58, "PBEsol": 290.49}, {"member": "hydroxylated monoclinic HfO₂(-111), with 2.3 terminal OH and 2.3 bridging OH per nm²", "note": "1s of C in IMe, bonded to 2 N, and to Hf of the surface; its sort is unchecked against measurements", "r²SCAN": 290.96, "HSE06": 291.17, "PBEsol": 291.04}], "agreement": {"margin": 0.1, "all methods": {"on_each_member's_sign": {"agree": 4, "disagree": 0}, "on_each_pair's_order": {"agree": 5, "disagree": 0, "too_close_to_tell": 1}}, "HSE06 against r²SCAN": {"on_each_member's_sign": {"agree": 4, "disagree": 0}, "on_each_pair's_order": {"agree": 5, "disagree": 0, "too_close_to_tell": 1}, "mean_difference": 0.203, "mean_absolute_difference_as_percent_of_the_mean_size": 0.1, "mean_absolute_difference_in_changes_between_members_as_percent_of_their_mean_size": 5.9}, "PBEsol against r²SCAN": {"on_each_member's_sign": {"agree": 4, "disagree": 0}, "on_each_pair's_order": {"agree": 5, "disagree": 0, "too_close_to_tell": 1}, "mean_difference": 0.09, "mean_absolute_difference_as_percent_of_the_mean_size": 0.0, "mean_absolute_difference_in_changes_between_members_as_percent_of_their_mean_size": 5.7}}}, {"quantity": "shift from free IMe's C bonded to 2 N, in eV", "methods_and_checks": ["Plane-wave PAW DFT in VASP 6.6.1, as the difference of total energies with and without a core hole, corrected on a surface for the hole's periodic images. Each functional takes the same structure, which r²SCAN+rVV10 in our DFT code relaxed, mostly from a learned potential's proposal. Each element's binding energies are tied to one measured line, so the functionals' agreement on their size shows little, and it's their changes between members that test them. The runs have a frozen core, and on our test molecules r²SCAN's 2p shifts of Al, Si, P and S were on average 6 to 7% larger than all-electron PySCF's, by up to 0.6 eV, and some metals' were off by as large a share or more. A small shift whose initial- and final-state parts nearly cancel can be off by a larger one. A member with unlike atoms of an element gives the sort that its note names. Unless the quantity names an element, that atom can be of another element from one member to the next, as the one that binds comes first. Outside metals each face has its own zero, its vacuum level, so a change of binding energy between faces includes that of their potentials, and spectra wouldn't show it as it stands. Members can differ in their site and coverage, and their own records have the known errors."], "members": [{"member": "hydroxylated α-Al₂O₃(0001), with 15.3 bridging OH per nm²", "note": "1s of C in IMe (which has no bond to the surface), bonded to 2 N; counted from free IMe's C bonded to 2 N", "r²SCAN": -0.23, "HSE06": -0.27, "PBEsol": -0.25}, {"member": "hydroxylated anatase TiO₂(001), with 4.7 terminal OH per nm²", "note": "1s of C in IMe, bonded to 2 N, and to Ti of the surface; counted from free IMe's C bonded to 2 N", "r²SCAN": 0.98, "HSE06": 1.03, "PBEsol": 0.89}, {"member": "hydroxylated monoclinic ZrO₂(-111), with 4.5 bridging OH per nm²", "note": "1s of C in IMe, bonded to 2 N, and to Zr of the surface; counted from free IMe's C bonded to 2 N; its sort is unchecked against measurements", "r²SCAN": 0.33, "HSE06": 0.34, "PBEsol": 0.3}, {"member": "hydroxylated monoclinic HfO₂(-111), with 2.3 terminal OH and 2.3 bridging OH per nm²", "note": "1s of C in IMe, bonded to 2 N, and to Hf of the surface; counted from free IMe's C bonded to 2 N; its sort is unchecked against measurements", "r²SCAN": 0.91, "HSE06": 0.93, "PBEsol": 0.85}], "agreement": {"margin": 0.1, "all methods": {"on_each_member's_sign": {"agree": 4, "disagree": 0}, "on_each_pair's_order": {"agree": 5, "disagree": 0, "too_close_to_tell": 1}}, "HSE06 against r²SCAN": {"on_each_member's_sign": {"agree": 4, "disagree": 0}, "on_each_pair's_order": {"agree": 5, "disagree": 0, "too_close_to_tell": 1}, "mean_difference": 0.01, "mean_absolute_difference_as_percent_of_the_mean_size": 4.9, "mean_absolute_difference_in_changes_between_members_as_percent_of_their_mean_size": 6.7}, "PBEsol against r²SCAN": {"on_each_member's_sign": {"agree": 4, "disagree": 0}, "on_each_pair's_order": {"agree": 5, "disagree": 0, "too_close_to_tell": 1}, "mean_difference": -0.05, "mean_absolute_difference_as_percent_of_the_mean_size": 8.2, "mean_absolute_difference_in_changes_between_members_as_percent_of_their_mean_size": 5.7}}}, {"quantity": "shift from free IMe's C bonded to 3 H and N, in eV", "methods_and_checks": ["Plane-wave PAW DFT in VASP 6.6.1, as the difference of total energies with and without a core hole, corrected on a surface for the hole's periodic images. Each functional takes the same structure, which r²SCAN+rVV10 in our DFT code relaxed, mostly from a learned potential's proposal. Each element's binding energies are tied to one measured line, so the functionals' agreement on their size shows little, and it's their changes between members that test them. The runs have a frozen core, and on our test molecules r²SCAN's 2p shifts of Al, Si, P and S were on average 6 to 7% larger than all-electron PySCF's, by up to 0.6 eV, and some metals' were off by as large a share or more. A small shift whose initial- and final-state parts nearly cancel can be off by a larger one. A member with unlike atoms of an element gives the sort that its note names. Unless the quantity names an element, that atom can be of another element from one member to the next, as the one that binds comes first. Outside metals each face has its own zero, its vacuum level, so a change of binding energy between faces includes that of their potentials, and spectra wouldn't show it as it stands. Members can differ in their site and coverage, and their own records have the known errors."], "members": [{"member": "hydroxylated α-Al₂O₃(0001), with 15.3 bridging OH per nm²", "note": "1s of C in IMe (which has no bond to the surface), bonded to 3 H and N; counted from free IMe's C bonded to 3 H and N", "r²SCAN": -0.79, "HSE06": -0.79, "PBEsol": -0.83}, {"member": "hydroxylated anatase TiO₂(001), with 4.7 terminal OH per nm²", "note": "1s of C in IMe, bonded to 3 H and N; counted from free IMe's C bonded to 3 H and N", "r²SCAN": -0.35, "HSE06": -0.31, "PBEsol": -0.43}, {"member": "hydroxylated monoclinic ZrO₂(-111), with 4.5 bridging OH per nm²", "note": "1s of C in IMe, bonded to 3 H and N; the mean of 1 at -0.85 and 1 at -0.33 in r²SCAN; counted from free IMe's C bonded to 3 H and N; its sort is unchecked against measurements", "r²SCAN": -0.59, "HSE06": -0.57, "PBEsol": -0.64}, {"member": "hydroxylated monoclinic HfO₂(-111), with 2.3 terminal OH and 2.3 bridging OH per nm²", "note": "1s of C in IMe, bonded to 3 H and N; counted from free IMe's C bonded to 3 H and N; its sort is unchecked against measurements", "r²SCAN": -0.28, "HSE06": -0.26, "PBEsol": -0.36}], "agreement": {"margin": 0.1, "all methods": {"on_each_member's_sign": {"agree": 4, "disagree": 0}, "on_each_pair's_order": {"agree": 5, "disagree": 0, "too_close_to_tell": 1}}, "HSE06 against r²SCAN": {"on_each_member's_sign": {"agree": 4, "disagree": 0}, "on_each_pair's_order": {"agree": 5, "disagree": 0, "too_close_to_tell": 1}, "mean_difference": 0.02, "mean_absolute_difference_as_percent_of_the_mean_size": 4.0, "mean_absolute_difference_in_changes_between_members_as_percent_of_their_mean_size": 6.8}, "PBEsol against r²SCAN": {"on_each_member's_sign": {"agree": 4, "disagree": 0}, "on_each_pair's_order": {"agree": 5, "disagree": 0, "too_close_to_tell": 1}, "mean_difference": -0.0625, "mean_absolute_difference_as_percent_of_the_mean_size": 12.4, "mean_absolute_difference_in_changes_between_members_as_percent_of_their_mean_size": 8.5}}}, {"quantity": "shift from free IMe's C bonded to H, C and N, in eV", "methods_and_checks": ["Plane-wave PAW DFT in VASP 6.6.1, as the difference of total energies with and without a core hole, corrected on a surface for the hole's periodic images. Each functional takes the same structure, which r²SCAN+rVV10 in our DFT code relaxed, mostly from a learned potential's proposal. Each element's binding energies are tied to one measured line, so the functionals' agreement on their size shows little, and it's their changes between members that test them. The runs have a frozen core, and on our test molecules r²SCAN's 2p shifts of Al, Si, P and S were on average 6 to 7% larger than all-electron PySCF's, by up to 0.6 eV, and some metals' were off by as large a share or more. A small shift whose initial- and final-state parts nearly cancel can be off by a larger one. A member with unlike atoms of an element gives the sort that its note names. Unless the quantity names an element, that atom can be of another element from one member to the next, as the one that binds comes first. Outside metals each face has its own zero, its vacuum level, so a change of binding energy between faces includes that of their potentials, and spectra wouldn't show it as it stands. Members can differ in their site and coverage, and their own records have the known errors."], "members": [{"member": "hydroxylated α-Al₂O₃(0001), with 15.3 bridging OH per nm²", "note": "1s of C in IMe (which has no bond to the surface), bonded to H, C and N; counted from free IMe's C bonded to H, C and N", "r²SCAN": -0.24, "HSE06": -0.25, "PBEsol": -0.27}, {"member": "hydroxylated anatase TiO₂(001), with 4.7 terminal OH per nm²", "note": "1s of C in IMe, bonded to H, C and N; counted from free IMe's C bonded to H, C and N", "r²SCAN": 0.51, "HSE06": 0.56, "PBEsol": 0.43}, {"member": "hydroxylated monoclinic ZrO₂(-111), with 4.5 bridging OH per nm²", "note": "1s of C in IMe, bonded to H, C and N; counted from free IMe's C bonded to H, C and N; its sort is unchecked against measurements", "r²SCAN": -0.01, "HSE06": 0.0, "PBEsol": -0.06}, {"member": "hydroxylated monoclinic HfO₂(-111), with 2.3 terminal OH and 2.3 bridging OH per nm²", "note": "1s of C in IMe, bonded to H, C and N; counted from free IMe's C bonded to H, C and N; its sort is unchecked against measurements", "r²SCAN": 0.4, "HSE06": 0.42, "PBEsol": 0.34}], "agreement": {"margin": 0.1, "all methods": {"on_each_member's_sign": {"agree": 3, "disagree": 0, "too_close_to_tell": 1}, "on_each_pair's_order": {"agree": 5, "disagree": 0, "too_close_to_tell": 1}}, "HSE06 against r²SCAN": {"on_each_member's_sign": {"agree": 3, "disagree": 0, "too_close_to_tell": 1}, "on_each_pair's_order": {"agree": 6, "disagree": 0}, "mean_difference": 0.0175, "mean_absolute_difference_as_percent_of_the_mean_size": 7.8, "mean_absolute_difference_in_changes_between_members_as_percent_of_their_mean_size": 7.1}, "PBEsol against r²SCAN": {"on_each_member's_sign": {"agree": 3, "disagree": 0, "too_close_to_tell": 1}, "on_each_pair's_order": {"agree": 5, "disagree": 0, "too_close_to_tell": 1}, "mean_difference": -0.055, "mean_absolute_difference_as_percent_of_the_mean_size": 19.0, "mean_absolute_difference_in_changes_between_members_as_percent_of_their_mean_size": 6.0}}}, {"quantity": "shift from the substrate's own line, of a surface atom that the species has changed, in eV", "methods_and_checks": ["Plane-wave PAW DFT in VASP 6.6.1, as the difference of total energies with and without a core hole, corrected on a surface for the hole's periodic images. Each functional takes the same structure, which r²SCAN+rVV10 in our DFT code relaxed, mostly from a learned potential's proposal. Each element's binding energies are tied to one measured line, so the functionals' agreement on their size shows little, and it's their changes between members that test them. The runs have a frozen core, and on our test molecules r²SCAN's 2p shifts of Al, Si, P and S were on average 6 to 7% larger than all-electron PySCF's, by up to 0.6 eV, and some metals' were off by as large a share or more. A small shift whose initial- and final-state parts nearly cancel can be off by a larger one. A member with unlike atoms of an element gives the sort that its note names. Unless the quantity names an element, that atom can be of another element from one member to the next, as the one that binds comes first. Outside metals each face has its own zero, its vacuum level, so a change of binding energy between faces includes that of their potentials, and spectra wouldn't show it as it stands. Members can differ in their site and coverage, and their own records have the known errors."], "members": [{"member": "hydroxylated anatase TiO₂(001), with 4.7 terminal OH per nm²", "note": "2p3/2 of surface Ti bonded to 5 O, and to C of the species", "r²SCAN": -0.18, "HSE06": -0.25, "PBEsol": -0.14}, {"member": "hydroxylated monoclinic ZrO₂(-111), with 4.5 bridging OH per nm²", "note": "3d5/2 of surface Zr bonded to 6 O, and to C of the species; its sort is unchecked against measurements", "r²SCAN": 0.12, "HSE06": 0.13, "PBEsol": 0.1}, {"member": "hydroxylated monoclinic HfO₂(-111), with 2.3 terminal OH and 2.3 bridging OH per nm²", "note": "4f7/2 of surface Hf bonded to 6 O, and to C of the species; its sort is unchecked against measurements", "r²SCAN": 0.1, "HSE06": 0.12, "PBEsol": 0.1}], "agreement": {"margin": 0.1, "all methods": {"on_each_member's_sign": {"agree": 1, "disagree": 0, "too_close_to_tell": 2}, "on_each_pair's_order": {"agree": 2, "disagree": 0, "too_close_to_tell": 1}}, "HSE06 against r²SCAN": {"on_each_member's_sign": {"agree": 2, "disagree": 0, "too_close_to_tell": 1}, "on_each_pair's_order": {"agree": 2, "disagree": 0, "too_close_to_tell": 1}, "mean_difference": -0.0133, "mean_absolute_difference_as_percent_of_the_mean_size": 25.0, "mean_absolute_difference_in_changes_between_members_as_percent_of_their_mean_size": 30.0}, "PBEsol against r²SCAN": {"on_each_member's_sign": {"agree": 1, "disagree": 0, "too_close_to_tell": 2}, "on_each_pair's_order": {"agree": 2, "disagree": 0, "too_close_to_tell": 1}, "mean_difference": 0.00667, "mean_absolute_difference_as_percent_of_the_mean_size": 15.0, "mean_absolute_difference_in_changes_between_members_as_percent_of_their_mean_size": 20.0}}}]}